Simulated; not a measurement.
{"formula": "AuAlSe2", "space_group": "P4_2/m", "property": "phonon spectrum", "method": {"name": "harmonic phonons by finite displacements in r²SCAN+rVV10", "program": "The DFT code for the forces and phonopy 4.13 for the interpolation, with our own scripts for the force constants and sums", "known_error": "In our tests of r²SCAN on insulators without moments, the highest optical frequency at Γ, without any longitudinal shift, was typically 1.3% from the measured one (91 crystals) and the entropy at 298 K 1.2% (62), with nine in ten within about 6 and 4%, but one soft polar mode was 30% too low."}, "notes": ["The force constants are from frozen waves at 6 distinct wavevectors, on a superlattice that is at least 11 Å across.", "The LO–TO splitting is from Born charges and ε∞ found by perturbation theory with r²SCAN.", "The sums over the modes are given whether or not the crystal survives to each temperature, and leave out anharmonicity and thermal expansion.", "An instability between the calculated wavevectors could be missed, as could a weak one to a uniform strain.", "The Debye temperature is that of a Debye spectrum with the same mean frequency, and can lie far from the usual one, which rests on the sound waves.", "The dispersion's lines are in the reciprocal axes of the conventional cell, and run from Γ up to the wave that doubles the primitive cell. A point with * is interpolated, which is least sure for the lowest branches, and can make a real mode imaginary. At ζ = 0 the longitudinal modes have their shift for that direction.", "The values leave out spin–orbit coupling.", "The remaining notes are on the crystal's structure and ground state.", "The gap in r²SCAN+rVV10 is typically 20 to 30% too narrow, by our tests.", "With spin–orbit coupling a gap in r²SCAN+rVV10 is usually too narrow, so it needn't be nearer the real one than the gap without."], "caution": "The crystal's structure or ground state is in some doubt; see the notes after the results.", "values": {"has_imaginary_modes": false, "highest_frequency_cm-1": 429, "optical_frequencies_at_gamma_cm-1": [43, 43, 50, 71, 78, 78, 81, 81, 162, 169, 190, 206, 208, 231, 231, 281, 281, 319, 350, 350, 429], "frequencies_at_zone_boundary_cm-1": {"M": [17, 35, 38, 48, 48, 50, 50, 56, 56, 91, 91, 161, 163, 201, 207, 207, 230, 232, 281, 281, 320, 371, 371, 414], "Z": [19, 19, 36, 36, 49, 49, 71, 71, 86, 86, 111, 111, 188, 188, 206, 206, 231, 231, 284, 284, 350, 350, 402, 402], "X": [21, 25, 38, 44, 48, 52, 63, 67, 79, 80, 91, 161, 165, 193, 200, 203, 236, 237, 280, 282, 319, 350, 371, 417], "R": [29, 37, 44, 46, 52, 54, 54, 76, 81, 93, 102, 110, 186, 193, 199, 201, 235, 236, 286, 287, 350, 364, 375, 386], "A": [29, 29, 38, 38, 48, 48, 58, 58, 91, 91, 102, 102, 192, 192, 207, 207, 230, 230, 288, 288, 366, 366, 374, 374]}, "dispersion_cm-1": {"(ζ, 0, 0)": {"ζ = 0": [0, 0, 0, 43, 43, 50, 71, 78, 80, 81, 81, 162, 169, 190, 206, 208, 231, 233, 281, 281, 319, 350, 368, 429], "ζ = 1/8*": [7, 10, 14, 43, 45, 50, 69, 77, 80, 81, 83, 162, 169, 190, 206, 207, 232, 234, 281, 281, 319, 350, 369, 428], "ζ = 1/4*": [14, 18, 26, 44, 47, 49, 66, 73, 80, 81, 87, 162, 167, 191, 204, 205, 234, 235, 280, 281, 319, 350, 370, 423], "ζ = 3/8*": [19, 23, 34, 44, 48, 51, 64, 69, 79, 81, 90, 161, 166, 192, 201, 204, 235, 236, 280, 282, 319, 350, 370, 419], "ζ = 1/2": [21, 25, 38, 44, 48, 52, 63, 67, 79, 80, 91, 161, 165, 193, 200, 203, 236, 237, 280, 282, 319, 350, 371, 417]}, "(ζ, ζ, 0)": {"ζ = 0": [0, 0, 0, 43, 43, 50, 71, 78, 80, 81, 81, 162, 169, 190, 206, 208, 231, 233, 281, 281, 319, 350, 368, 429], "ζ = 1/8*": [6, 11, 22, 43, 46, 50, 68, 76, 80, 82, 83, 162, 168, 191, 204, 207, 232, 234, 281, 281, 319, 352, 367, 426], "ζ = 1/4*": [17, 21, 35, 42, 48, 49, 61, 70, 75, 86, 87, 163, 166, 193, 203, 207, 232, 236, 281, 281, 319, 359, 367, 419], "ζ = 3/8*": [24, 31, 37, 44, 46, 48, 53, 62, 64, 89, 90, 163, 163, 198, 204, 207, 231, 234, 281, 281, 320, 367, 369, 415], "ζ = 1/2": [17, 35, 38, 48, 48, 50, 50, 56, 56, 91, 91, 161, 163, 201, 207, 207, 230, 232, 281, 281, 320, 371, 371, 414]}, "(0, 0, ζ)": {"ζ = 0": [0, 0, 0, 43, 43, 50, 71, 78, 78, 81, 81, 162, 169, 190, 206, 208, 231, 231, 281, 281, 350, 350, 374, 429], "ζ = 1/8*": [7, 7, 21, 42, 42, 50, 73, 76, 76, 83, 83, 155, 174, 190, 206, 208, 231, 231, 281, 281, 350, 350, 376, 427], "ζ = 1/4*": [13, 13, 38, 40, 40, 50, 74, 74, 80, 84, 84, 142, 180, 190, 205, 207, 231, 231, 283, 283, 350, 350, 382, 422], "ζ = 3/8*": [18, 18, 37, 37, 46, 50, 72, 72, 85, 85, 94, 128, 185, 190, 205, 207, 231, 231, 284, 284, 350, 350, 391, 413], "ζ = 1/2": [19, 19, 36, 36, 49, 49, 71, 71, 86, 86, 111, 111, 188, 188, 206, 206, 231, 231, 284, 284, 350, 350, 402, 402]}}, "density_of_states": {"bin_width_cm-1": 25, "percent_of_modes": [3, 21, 11, 11, 1, 2, 2, 7, 8, 8, 0, 8, 1, 2, 9, 2, 3, 0]}, "mean_frequency_cm-1": 169, "mean_frequency_by_element_cm-1": {"Au": 71, "Al": 294, "Se": 155}, "debye_temperature_of_the_mean_frequency_K": 323, "widest_gap_cm-1": 43, "branch_groups": [{"branches": 16, "range_cm-1": [0, 208], "kinetic_energy_percent": {"Se": 61, "Au": 33}}, {"branches": 2, "range_cm-1": [230, 237], "kinetic_energy_percent": {"Se": 60, "Au": 38}}, {"branches": 2, "range_cm-1": [280, 288], "kinetic_energy_percent": {"Al": 80, "Se": 20}}, {"branches": 4, "range_cm-1": [319, 429], "kinetic_energy_percent": {"Al": 82, "Se": 18}}], "zero_point_energy_meV_per_atom": 31.4, "vibrational_free_energy_meV_per_atom": {"50 K": 30, "100 K": 23, "200 K": -2, "298 K": -38, "600 K": -190, "1000 K": -450}, "vibrational_entropy_J_per_K_mol_atoms": {"50 K": 8.5, "100 K": 17.4, "200 K": 30.4, "298 K": 39.3, "600 K": 56.0, "1000 K": 68.6}, "isochoric_heat_capacity_J_per_K_mol_atoms": {"50 K": 10.1, "100 K": 15.8, "200 K": 21.3, "298 K": 23.1, "600 K": 24.4, "1000 K": 24.8}, "isochoric_specific_heat_at_298_K_J_per_g_K": 0.242, "mean_on_site_force_constant_N_per_m": {"Au": 109, "Al": 157, "Se": 148}, "rms_displacement_along_one_axis_at_298_K_Å": {"Au": 0.16, "Al": 0.15, "Se": 0.149}, "rms_displacement_along_one_axis_at_0_K_Å": {"Au": 0.044, "Al": 0.058, "Se": 0.048}, "rms_displacement_by_axis_at_298_K_Å": {"Au": {"c": 0.148, "perpendicular to c": 0.165}, "Al": {"c": 0.115, "perpendicular to c": 0.164}, "Se": {"c": 0.136, "perpendicular to c": 0.155}}}, "structure": {"cell": {"a": 5.921, "c": 6.271}, "sites": [["Au", "2c", 0, 0.5, 0], ["Al", "2e", 0, 0, 0.25], ["Se", "4j", 0.2571, 0.18, 0]], "relaxed_in": "r²SCAN+rVV10", "starting_structure": "a calculated one from the Open Quantum Materials Database"}, "ground_state": {"method": "r²SCAN+rVV10", "program": "dft", "energy_above_hull_meV_per_atom": 66, "magnetic_order": "none"}, "notes_on_the_results": {"notes": ["The optical frequencies at Γ are without the shift of the longitudinal modes, which takes none above the highest.", "The zone's boundary is listed only where a wave doubles the cell. The softest mode there has 60% of its kinetic energy on Au and 40% on Se, and moves the atoms mostly perpendicular to c. Au moves furthest.", "The remaining notes are on the crystal's structure and ground state.", "Another structure of this formula, one built by analogy with a form of AuAlTe₂, in space group Ibam, lies 65 meV per atom below the crystal."]}, "run_times": {"this_property": ["r²SCAN+rVV10 single point (8 atoms, 128 k-points): 11 s on 4 vCPUs (AMD EPYC).", "r²SCAN+rVV10 single point, 38 runs: from 10 s (8 atoms, 128 k-points) to 24 s (16 atoms, 64 k-points) on 16 vCPUs (AMD EPYC), summing to 11 min.", "r²SCAN DFPT permittivity and Born charges with their ground state (8 atoms, 48 k-points, further k-points of its own for the field's response): 34 s on 4 vCPUs (AMD EPYC).", "phonopy, phonon spectrum and thermal properties from given force constants (8 atoms): 2 s on 4 vCPUs (AMD EPYC).", "phonopy, phonon density of states from given force constants (8 atoms): 2 s on 4 vCPUs (AMD EPYC).", "phonopy, phonon dispersion from given force constants (8 atoms): 1 s on 4 vCPUs (AMD EPYC).", "Together these used 2.9 vCPU-hours."]}}